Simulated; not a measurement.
{"property": "XPS core-level shifts at a defect", "host": "4H-SiC", "formula": "SiC", "space_group": "P6_3mc", "defect": "an interstitial Ta", "symbol": "Ta_i(+3)", "charge": 3, "series": ["Core-level shifts of Ta in 4H-SiC", "Core-level shifts of the host's atoms around an interstitial guest in 4H-SiC"], "method": "Every value is calculated by DFT, and not measured, in the plane-wave PAW program VASP 6.6.1. The cell has 160 sites, on a lattice from r²SCAN in our DFT code, with one mean-value k-point, a cutoff of 410 eV and the PAW files C, Si_GW and Ta_pv. The start is the lowest state of this charge in an earlier search of many sites, shapes and spins, in r²SCAN and HSE06. Its relaxation is in the meta-GGA r²SCAN, as a closed shell. That state's bonds, charges and core levels are used to choose at most three atoms, within 5.5 Å of the defect. On that structure, r²SCAN, the screened hybrid HSE06 and the GGA PBEsol give each one's binding energy as the difference of two total energies (ΔSCF), without and with a whole core hole. Its electron leaves the cell, the valence electrons relax, and the atoms and the other core electrons are held. The hole has no spin, and there is no spin–orbit coupling. Such an energy holds a constant of the PAW file, so only its shift is given, from a reference in the same supercell. Our own code aligns each cell with the perfect one by its far atoms' core levels, and takes out the potential of a charged defect's images, as Kumagai and Oba's point charges (Phys. Rev. B 89, 195205) in the crystal's calculated static permittivity. Bader charges are from critic2, with the smooth valence density summed in the whole density's basins, so they can differ from all-electron ones. The warm-ups start from neutral atoms' density, which in a charged cell draws a harmless warning from VASP's mixer (BRMIX).", "definitions": "A positive shift is to a higher binding energy. It's that between two peaks of one sample, with one Fermi level, in the limit of few defects. A defect that moves the Fermi level also moves all the peaks together, which isn't counted. A charged defect's own potential is counted, with no screening by free carriers or by a nearby defect of the other sign. The initial-state part is from the Kohn–Sham core level in the ground state, and the screening part is the rest, which is negative where the electrons screen the hole better than at the reference. The final state is the one that an SCF with a closed shell reached, and there are no satellites, widths or intensities. Few atoms lie beside a dilute defect, so a shift doesn't show that its peak could be seen. A small v is a vacancy.", "lab_check": "This method missed its lab check, whose mark was a mean miss of 25%. On 36 shifts of a host's atom with one or two known bonds changed, r²SCAN's mean miss was 0.63 eV, or 56% of the measured shifts' mean size (59% in HSE06 and 52% in PBEsol). Of the 34 that were measured at 0.3 eV or more, it gave 33 the right sign and 1 almost no shift, but it gave the smaller shift of Si–H in silicon the wrong sign. All are lines of O, C, Si, Ge or As, so no metal's line was checked, and none was measured at a lone defect in a bulk crystal. They are of the same bond at a surface, at an interface or in a film, where its strain, screening and charge differ. Our shift was too large in 13 of the 14 where our defect was charged (mostly O–H), and too small in 15 of the 22 where it was neutral. On 6 shifts between two forms of a guest, mostly in heavily doped or implanted samples, r²SCAN's mean miss was 2.55 eV (89%), with every sign right. Most of that miss is from two shifts in SiO₂ between forms of opposite charge, which it made about 2.5 times too large.", "known_error": "In our tests in r²SCAN, a cell about twice as large moved 35 shifts at 16 charged defects by a mean 0.02 eV (1.5% of their mean size) and at most 0.08, and 12 shifts at 6 neutral ones by a mean 0.04 eV (6%) and at most 0.15, at a deep defect in silicon. A cutoff of 600 eV with harder PAW files for the light elements moved 20 shifts by a mean 0.01 eV (0.7%). Like atoms' core levels in the perfect cells differ by up to 0.04 eV, and mostly by under 0.01, so a shift of under 0.1 eV means little. Searching 47 defects again, with three times the random moves, found a state that was over 0.1 eV lower at 5 of their 154 stable charges (3%), all in oxides.", "notes": ["In our test on one pair of gas molecules, the frozen core of this PAW file for Ta made the Ta 4f shift 16% larger than all-electron ΔSCF's in PySCF.", "In our tests on a few gas molecules, the frozen core of this PAW file for Si made Si 2p shifts about 10% larger than all-electron ΔSCF's in PySCF with bonds to F or Cl, and about 20% with bonds to O."], "lines": [{"line": "Ta 4f", "atom": "Ta1", "which": "the defect's own Ta", "neighbours_in_r²SCAN": "6 C at 1.93 to 2.64 Å and 5 Si at 2.27 to 2.50 Å", "Bader_charge_in_r²SCAN_e": 1.29, "against": "the line of Ta_Si(+1) in the same crystal", "shift_eV": {"r²SCAN": -0.44, "HSE06": -0.54, "PBEsol": -0.28}, "agreement_between_methods": "The three methods agree on the sign. They span 0.26 eV, or 62% of their mean size.", "parts_in_r²SCAN_eV": {"initial_state": -0.3, "screening": -0.14}, "alignment_and_images_included_in_r²SCAN_eV": 0.76, "reference_sites_in_r²SCAN": [{"neighbours": "4 C at 2.02 to 2.03 Å", "Bader_charge_e": 2.06}]}, {"line": "Si 2p", "atom": "Si5", "which": "the Si whose bonds the defect changes most, or one of several such, which is on or near a site of its own, 2.3 Å from the nearest part of the defect", "neighbours_in_r²SCAN": "3 C at 1.76 to 1.92 Å, 1 Ta at 2.27 Å and 1 Si at 2.62 Å", "Bader_charge_in_r²SCAN_e": 2.34, "against": "the line of Si on the same kind of site in the perfect crystal", "shift_eV": {"r²SCAN": 0.86, "HSE06": 0.97, "PBEsol": 0.87}, "shift_from_the_mean_line_of_all_its_sites_eV": {"r²SCAN": 0.87, "HSE06": 0.98, "PBEsol": 0.89}, "agreement_between_methods": "The three methods agree on the sign. They span 0.11 eV, or 12% of their mean size.", "parts_in_r²SCAN_eV": {"initial_state": 1.34, "screening": -0.48}, "alignment_and_images_included_in_r²SCAN_eV": 1.07, "reference_sites_in_r²SCAN": [{"share": 0.5, "neighbours": "4 C at 1.88 to 1.89 Å", "Bader_charge_e": 2.74, "shift_from_the_mean_eV": -0.02}, {"is_this_atom's": true, "share": 0.5, "neighbours": "4 C at 1.89 to 1.90 Å", "Bader_charge_e": 2.73, "shift_from_the_mean_eV": 0.02}]}, {"line": "C 1s", "atom": "C2", "which": "the C whose bonds the defect changes most, or one of several such, which is on or near a site of its own, 1.9 Å from the nearest part of the defect", "neighbours_in_r²SCAN": "3 Si at 1.86 to 1.98 Å and 1 Ta at 1.93 Å", "Bader_charge_in_r²SCAN_e": -2.19, "against": "the line of C on the same kind of site in the perfect crystal", "shift_eV": {"r²SCAN": 1.54, "HSE06": 1.6, "PBEsol": 1.55}, "shift_from_the_mean_line_of_all_its_sites_eV": {"r²SCAN": 1.52, "HSE06": 1.58, "PBEsol": 1.52}, "agreement_between_methods": "The three methods agree on the sign. They span 0.06 eV, or 4% of their mean size.", "parts_in_r²SCAN_eV": {"initial_state": 2.07, "screening": -0.53}, "alignment_and_images_included_in_r²SCAN_eV": 1.09, "reference_sites_in_r²SCAN": [{"is_this_atom's": true, "share": 0.5, "neighbours": "4 Si at 1.88 to 1.90 Å", "Bader_charge_e": -2.73, "shift_from_the_mean_eV": -0.03}, {"share": 0.5, "neighbours": "4 Si at 1.89 Å", "Bader_charge_e": -2.73, "shift_from_the_mean_eV": 0.03}]}], "structure_in_r²SCAN": {"shape": "One Ta lies between the sites, with 6 C at 1.93 to 2.64 Å and 5 Si at 2.27 to 2.50 Å. Of the host's other atoms, these have drawn apart: Si–C from 1.90 to 2.81 Å.", "largest_force_eV_per_Å": 0.02, "triplet_above_the_closed_shell_at_this_structure_and_k_point_eV": 0.65, "nearest_and_most_shifted_atoms": {"columns": "atom, x, y and z (Å from the defect's middle), Bader charge (e), and initial-state shift (eV; C 1s, Si 2p and Ta 4f) from its own site in the perfect crystal, or for one of the defect's own atoms from its reference", "rows": ["Ta1 0.000 0.000 0.000 +1.29 -0.30", "C2 1.295 0.747 1.226 -2.19 +2.07", "C3 -0.297 -1.950 0.953 -2.56 +2.30", "C4 -1.838 0.726 0.947 -2.56 +2.31", "Si5 1.410 0.818 -1.579 +2.34 +1.34", "C6 1.235 -1.088 -1.650 -2.62 +2.21", "C7 -0.323 1.617 -1.650 -2.62 +2.20", "Si8 -0.322 -2.128 -1.099 +2.61 +1.96", "Si9 -2.002 0.791 -1.099 +2.62 +1.96", "Si10 1.367 -1.164 1.738 +2.66 +1.64", "Si11 -0.325 1.770 1.738 +2.66 +1.65", "C12 -1.822 -1.050 -1.600 -2.66 +1.86", "Si13 -1.893 -1.092 1.640 +2.72 +1.37", "Si14 2.811 -1.952 -0.953 +2.73 +1.23", "C15 2.818 -1.952 0.943 -2.73 +1.19", "Si16 -0.285 3.414 -0.953 +2.73 +1.23"]}, "references": {"Ta_Si(+1)": "One Ta lies on a 4-fold site of Si, with 4 C at 2.02 to 2.03 Å. The site of Si that holds Ta is of kind 1 of 2, which has 4 C at 1.88 to 1.89 Å in the perfect crystal."}, "primitive_cell_Å": ["3.0779 0.0000 0.0000", "-1.5390 2.6655 0.0000", "0.0000 0.0000 10.0772"], "supercell_matrix": [[0, 4, 0], [2, -1, -1], [-5, -2, 0]], "nearest_image_Å": 12.3}, "run_times": ["r²SCAN relaxation in VASP, with core levels and a triplet's single point, 2 runs (160 to 161 atoms): 497 to 651 s each on 16 vCPUs (AMD EPYC).", "r²SCAN relaxation of the perfect cell in VASP, with core levels and Bader charges (160 atoms): 369 s on 16 vCPUs (AMD EPYC).", "r²SCAN single point in VASP, and its Bader charges in critic2, 3 runs (160 to 161 atoms): 139 to 228 s each on 16 vCPUs (AMD EPYC).", "r²SCAN single points without a core hole and with each, in VASP, from a semilocal warm-up, 4 runs (160 to 161 atoms): 379 to 930 s each on 16 vCPUs (AMD EPYC).", "HSE06 single point without a core hole, in VASP, from a semilocal warm-up, 3 runs (160 to 161 atoms): 464 to 651 s each on 16 vCPUs (AMD EPYC, Intel Xeon).", "HSE06 single point with a core hole, in VASP, from a semilocal warm-up, 8 runs (160 to 161 atoms): 397 to 755 s each on 16 vCPUs (AMD EPYC, Intel Xeon).", "PBEsol single points without a core hole and with each, in VASP, from a semilocal warm-up, 4 runs (160 to 161 atoms): 191 to 362 s each on 16 vCPUs (AMD EPYC, Intel Xeon).", "PBEsol single point without a core hole, in VASP, from a semilocal warm-up (160 atoms): 72 s on 16 vCPUs (AMD EPYC)."]}